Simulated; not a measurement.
{"formula": "Sr6Co5O15", "space_group": "C2", "property": "dielectric response", "method": {"name": "r²SCAN+U (U = 2.3 eV on Co) finite displacements for the vibrations and the Born charges, by forces and Berry phases, and HSE06 perturbation theory for the electronic permittivity, at 0 K, in its magnetic order", "program": "dft", "known_error": "In our tests of this method on magnetic insulators in which HSE06 gave a value, most of them with a U, the electronic permittivity was typically 5% from the measured one (12 crystals, whose mean errors reached 10%), and the static one typically 7% (15, many measured at room temperature, whose mean errors reached 21%)."}, "notes": ["Perturbation theory here doesn't take r²SCAN with spin, so the electronic permittivity is HSE06's, on the same structure.", "The indices and the reflectance, at normal incidence, hold well below the gap and above the vibrations, and the polarisability is by Clausius and Mossotti's relation. A single permittivity is a mean over directions, and the single index and the reflectance follow from the mean electronic permittivity. The principal indices are listed lowest first, and the birefringence is their spread.", "Tensors have x along a and y in the plane of a and b, and a Born tensor is that of the atom at its site's listed position, with a row for each direction of the field. An element's sites are numbered in the structure's order.", "The listed frequencies are harmonic, at Γ and transverse, with each degenerate set given once. Stability away from Γ wasn't calculated.", "The static permittivity is for a cell that keeps its shape, so it leaves out any part from a piezoelectric strain.", "The remaining notes are on the crystal's structure and ground state.", "In our tests on oxides, the gap in r²SCAN with a U missed measured ones by 0.5 eV on average, and was about as often too wide as too narrow.", "r²SCAN+U can choose the wrong magnetic order, or give one to a crystal that really has none.", "With a U, an order of the d orbitals can distort a crystal far more than it really does."], "caution": "Some of these results are doubtful; see the notes after them.", "values": {"static_permittivity": 21.2, "electronic_permittivity": 4.8, "ionic_permittivity": 16.4, "refractive_index": 2.19, "principal_refractive_indices": [1.995, 1.995, 2.539], "birefringence": 0.544, "reflectance_below_the_gap": 0.139, "electronic_polarisability_Å3_per_formula_unit": 43.6, "static_permittivity_tensor": [[33.0, 0, -12.9], [0, 10.9, 0], [-12.9, 0, 19.6]], "electronic_permittivity_tensor": [[5.68, 0, -1.14], [0, 3.98, 0], [-1.14, 0, 4.75]], "born_charges_e": [{"site": "Sr1", "mean": 2.75, "tensor": [[2.63, 0, 0.43], [0, 2.89, 0], [0.15, 0, 2.72]]}, {"site": "Sr2", "mean": 2.72, "tensor": [[2.56, 0, 0.06], [0, 2.81, 0], [0.73, 0, 2.79]]}, {"site": "Sr3", "mean": 2.71, "tensor": [[2.45, -0.25, 0.44], [0.22, 2.95, -0.24], [0.13, 0.07, 2.73]]}, {"site": "Sr4", "mean": 2.75, "tensor": [[2.52, -0.04, 0.14], [0.12, 2.98, 0.02], [0.28, 0.13, 2.75]]}, {"site": "Co1", "mean": 2.83, "tensor": [[4.26, 0, -1.62], [0, 1.41, 0], [-1.79, 0, 2.82]]}, {"site": "Co2", "mean": 2.13, "tensor": [[2.97, 0.02, -1.06], [0.02, 1.37, 0.03], [-1.09, -0.02, 2.04]]}, {"site": "Co3", "mean": 2.92, "tensor": [[3.8, -0.14, -1.62], [-0.22, 1.91, -0.14], [-1.48, 0.23, 3.06]]}, {"site": "O1", "mean": -2.12, "tensor": [[-2.23, 0, 0.63], [0, -2.36, 0], [0.63, 0, -1.75]]}, {"site": "O2", "mean": -1.79, "tensor": [[-2.18, -0.28, 0.39], [-0.28, -1.57, -0.72], [0.28, -0.6, -1.61]]}, {"site": "O3", "mean": -2.11, "tensor": [[-2.46, 0.3, 0.2], [0.27, -1.62, 0.41], [0.22, 0.38, -2.27]]}, {"site": "O4", "mean": -1.85, "tensor": [[-1.84, 0.25, 0.68], [0.42, -2.08, 0.16], [0.75, 0.29, -1.62]]}, {"site": "O5", "mean": -1.99, "tensor": [[-2.41, 0.53, -0.02], [0.28, -1.49, 0.43], [0.21, 0.41, -2.07]]}, {"site": "O6", "mean": -1.86, "tensor": [[-2.32, 0.05, 0.12], [-0.1, -0.93, 0.47], [0.2, 0.35, -2.32]]}, {"site": "O7", "mean": -2.01, "tensor": [[-2.06, -0.46, 0.57], [-0.1, -2.44, -0.04], [0.59, 0.32, -1.52]]}, {"site": "O8", "mean": -2.0, "tensor": [[-2.09, 0.14, 0.41], [0.35, -1.46, 0.46], [0.05, 0.54, -2.46]]}], "infrared_active_frequencies_cm-1": [37, 87, 96, 101, 103, 109, 122, 126, 127, 137, 142, 144, 159, 163, 169, 171, 172, 185, 185, 186, 190, 193, 203, 207, 226, 237, 241, 246, 252, 281, 283, 284, 308, 346, 352, 353, 371, 374, 383, 390, 399, 414, 419, 433, 437, 438, 447, 447, 449, 451, 459, 461, 471, 475, 480, 484, 516, 524, 534, 536, 540, 545, 549, 552, 555, 560, 566, 568, 580, 580, 594, 609, 611, 644, 671], "permittivity_that_each_adds": [8.91, 0.29, 0.2, 0.12, 0.03, 0.59, 0.02, 0.0, 0.03, 0.0, 0.05, 0.04, 0.13, 0.07, 0.0, 0.02, 0.05, 0.47, 0.22, 0.13, 0.4, 1.32, 0.48, 0.09, 0.01, 0.01, 0.01, 0.0, 0.01, 0.0, 0.0, 0.01, 0.04, 0.03, 0.0, 0.01, 0.0, 0.01, 0.0, 0.04, 0.0, 0.12, 0.0, 0.05, 0.19, 0.0, 0.01, 0.0, 0.0, 0.01, 0.55, 0.01, 0.0, 0.46, 0.01, 0.22, 0.01, 0.02, 0.0, 0.11, 0.02, 0.32, 0.17, 0.02, 0.08, 0.0, 0.0, 0.0, 0.01, 0.0, 0.04, 0.0, 0.07, 0.03, 0.0], "other_optical_frequencies_cm-1": [], "highest_polar_longitudinal_frequency_cm-1": 671}, "structure": {"cell": {"a": 9.965, "b": 9.523, "c": 6.892, "beta": 93.07}, "sites": [["Sr", "2a", 0, 0, 0], ["Sr", "2b", 0, 0.8281, 0.5], ["Sr", "4c", 0.1531, 0.2977, 0.8125], ["Sr", "4c", 0.1815, 0.4617, 0.3575], ["Co", "2a", 0, 0.6371, 0], ["Co", "4c", 0.0984, 0.1423, 0.4008], ["Co", "4c", 0.2036, 0.6414, 0.7998], ["O", "2b", 0, 0.2971, 0.5], ["O", "4c", 0.0408, 0.5372, 0.78], ["O", "4c", 0.077, 0.064, 0.6544], ["O", "4c", 0.0819, 0.7832, 0.8515], ["O", "4c", 0.1231, 0.2301, 0.1557], ["O", "4c", 0.1891, 0.6048, 0.059], ["O", "4c", 0.193, 0.99, 0.2865], ["O", "4c", 0.2218, 0.7085, 0.5404]], "relaxed_in": "r²SCAN+U (U = 2.3 eV on Co)", "starting_structure": "a calculated one from the Materials Project"}, "ground_state": {"method": "r²SCAN+U", "program": "dft", "energy_above_hull_meV_per_atom": 0, "magnetic_order": "ferrimagnetic", "kind_of_order_is_decided_in_this_method": false}, "notes_on_the_results": {"notes": ["Of the 16.4 that the ions add to the mean permittivity, 8.91 comes from the vibration at 37 cm⁻¹ (kinetic energy 45% Sr, 44% O and 11% Co) and 1.32 from that at 193 cm⁻¹ (41% Sr, 29% Co and 29% O). The polar vibrations' mean frequency, weighted by what each adds and taken over inverse squares, is 50 cm⁻¹.", "The lowest optical vibration's kinetic energy is 45% Sr, 44% O and 11% Co, and the highest one's 96% O.", "Where the gap without exact exchange is narrow or closed, as it is here, HSE06's electronic permittivity can be far off.", "For comparison, the crystal was relaxed again and calculated wholly in PBEsol, with a U of 3.32 eV on Co. Its volume there is 2.0% smaller. That gives a mean electronic permittivity of 6.39 and no firm static one, with the lowest vibration at 29i cm⁻¹. That relaxation, and any run in PBEsol with phonons or Berry phases, count in this record's times, but not in its values.", "The remaining notes are on the crystal's structure and ground state.", "The crystal's relaxation began in space group R32 with 26 atoms in the primitive cell, and didn't keep that symmetry.", "The magnetic order is undecided, since the lowest states are too close to rank with confidence."]}, "run_times": {"this_property": ["r²SCAN+U finite-difference Γ-point phonons with their ground state, 2 runs (26 atoms, spin-polarised): 3.5 h (96 k-points) and 8.6 h (288 k-points) on 16 vCPUs (AMD EPYC).", "r²SCAN+U single point with Berry-phase polarisation, 79 runs (26 atoms, 6×6×6 k-mesh, spin-polarised): 7.5 to 36 min each on 16 vCPUs, summing to 15 h.", "HSE06 single point (26 atoms, 32 k-points, spin-polarised): 30 min on 16 vCPUs (AMD EPYC).", "HSE06 DFPT permittivity and Born charges with their ground state (26 atoms, 32 k-points, spin-polarised): 3.2 h on 32 vCPUs (AMD EPYC).", "PBEsol+U single point, 2 runs (26 atoms, 32 k-points, spin-polarised): 36 to 48 s each on 4 vCPUs (AMD EPYC).", "PBEsol+U single point (26 atoms, 128 k-points, spin-polarised): 49 s on 16 vCPUs (AMD EPYC).", "PBEsol+U search for the lowest filling of the orbitals (26 atoms, 12 k-points, spin-polarised, light settings): 3.1 min on 4 vCPUs (AMD EPYC).", "PBEsol+U relaxation, 2 runs (26 atoms, spin-polarised): 48 s (128 k-points, 2 steps) and 65 s (54 k-points, 8 steps) on 16 vCPUs (AMD EPYC).", "PBEsol+U single point with band energies, 2 runs (26 atoms, 128 k-points, spin-polarised): 91 s (bands at 130 k-points) and 95 s (bands at 27 k-points) on 16 vCPUs.", "PBEsol+U DFPT Γ-point phonons, permittivity and Born charges with their ground state (26 atoms, 128 k-points, 128-point k-mesh for the field's response in a reduced basis, spin-polarised): 3.1 h on 32 vCPUs (AMD EPYC).", "Together these used 647 vCPU-hours."]}}